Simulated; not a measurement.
{"formula": "NdOs4Sb12", "space_group": "Im-3", "property": "optical response and colour of a metal", "method": {"name": "r²SCAN", "program": "our DFT code", "known_error": "In our tests on 21 metals, its reflectance near 633 nm missed the measured one by 4 percentage points in the median, but by 19 to 28 in copper, TiN and AuAl₂, and in an earlier test by 38 in VN."}, "notes": ["The spectrum is that of independent particles, without local fields or spin–orbit coupling. The free electrons' damping isn't calculated, but taken as 0.1 eV. The transitions between bands are smeared by 0.1 eV, and their lifetimes, which would smooth peaks and dips, are left out.", "A reflectance is a flat surface's at normal incidence, and the colour is that of its mirror reflection in daylight. They and ε are means over polarisations. The film is free-standing and has that mean ε, and the sunlight is AM1.5G. The sphere is far smaller than the wavelength, and a value for a range is a mean over photon energy. The dip is the lowest clear local minimum from 390 to 750 nm, and its place is only rough.", "The 4f electrons of Nd are held in the core, so every transition from or to them is missing.", "The lowest plasmon is taken as the first energy at which ε₁ rises through zero with an ε₂ under 2, or under 5 if that zero is sharp. The strongest peak of energy loss can lie far higher. Over 8 eV ε₁ often grazes zero, so the plasmon can be many eV wide, and another zero could have counted. Its energy hasn't been tested against measurement.", "The remaining notes are on the crystal's structure and ground state.", "Nd is calculated as trivalent, with its 4f electrons held in the core, so their moment and levels are left out. Its PAW file is pslibrary's, regenerated with an added f projector that was set by agreement with VASP.", "The ground state's values with spin–orbit coupling are our DFT code's without it, plus the changes that VASP finds in r²SCAN, since our DFT code can't add it with our PAW files that hold 4f electrons in the core."], "structure": {"cell": {"a": 9.362}, "sites": [["Nd", "2a", 0, 0, 0], ["Os", "8c", 0.25, 0.25, 0.25], ["Sb", "24g", 0, 0.1565, 0.3396]], "relaxed_in": "r²SCAN", "starting_structure": "a calculated one from the Materials Project"}, "values": {"unscreened_plasma_energy_of_free_electrons_eV": 1.89, "lowest_plasmon_eV": 16.65, "interband_onset_eV": null, "reflectance_percent": {"450 nm": 52, "550 nm": 47, "633 nm": 46, "650 nm": 47}, "permittivity_at_633_nm": {"ε1": 16, "ε2": 16}, "dip_in_reflectance": {"wavelength_nm": 610, "reflectance_percent": 45}, "interband_ε2": {"0.5 eV": 8.0, "0.75 eV": 2.2, "1 eV": 3.6, "1.25 eV": 20, "1.5 eV": 17, "2 eV": 16, "3 eV": 21, "5 eV": 13}, "colour_CIELAB": {"L*": 74, "a*": 0, "b*": -4, "C*": 4}, "sunlight_absorbed_by_an_opaque_piece_percent": 53, "daylight_through_a_10_nm_film_percent": 22, "absorption_of_a_small_sphere_in_water_um2_per_um3": {"400 to 700 nm": 7.3, "700 to 1350 nm": 2.5}, "mean_interband_ε2_from_800_to_2500_nm": 9.6}, "ground_state": {"method": "r²SCAN", "program": "our DFT code", "energy_above_hull_meV_per_atom": 0, "magnetic_order_without_4f_moments": "none"}, "notes_on_the_results": {"notes": ["The mean ε₁ first rises through zero at 0.48 eV, but with an ε₂ of 12 that is too damped to count as a plasmon. The lowest zero that is sharp, or has little loss, is the plasmon at 16.65 eV.", "Up to 8 eV, the mean ε₂ of the transitions between bands has local peaks of 19 at 1.4 eV, 24 at 2.8 eV and 24 at 3.5 eV. It is already over 1 at 0.3 eV, the lowest energy that is looked at, so no onset is given. A clear window, in which it stays under 1 just above the plasmon, is looked for only where the plasmon lies under 5 eV.", "Between 0.5 and 5 eV, a small sphere of it in water absorbs with its most prominent peak at 0.50 eV, where its cross-section for each volume is 4.1 μm² per μm³ and ε is 1.6 + 11i. By 5 eV that cross-section has risen further, to 42. The sphere's plasmon needs ε₁ near −3.5 and a small ε₂.", "The remaining notes are on the crystal's structure and ground state.", "The ground state's Fermi level lies about 0.6 eV below a gap of about 0.4 eV, with 1 hole between them for every 17 atoms."]}, "run_times": {"this_property": ["Our DFT code, r²SCAN single point with independent-particle optics (17 atoms, 6×6×6 k-mesh, 267 bands, k·p interpolation between the k-points): 2.4 min on 4 vCPUs (AMD EPYC)."]}}